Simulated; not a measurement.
{"material": "amorphous SiO₂/largely crystalline HfO₂ with an oxide layer of 50% Ca and 50% Nb, at 3.6×10¹⁴ cations/cm²", "family": "thinner and thicker dipole layers between amorphous silica and largely crystalline hafnia", "design": {"dopant": "Ca", "codopant": "Nb", "share": 50, "cations": 4}, "added_cations_1e14_per_cm2": {"Ca": 1.81, "Nb": 1.81}, "method": "Learned potentials made this structure. NEP89 quenched the two films, and PET-MAD relaxed them, and then, with every mass set to 25 u, melted the middle of the stack at 5000 K, held it at 3200 K for 4.5 ps, cooled it to 1400 K in 9 ps and then to 100 K, and relaxed it. r²SCAN at 500 eV (PAW, Γ point, dipole correction) then relaxed it for up to 12 steps, towards 0.12 eV/Å. Atoms tagged 0 stayed where the potentials put them, and those tagged 2 moved as one body. The undoped stacks' and crystalline oxides' values were calculated beforehand in the DFT code, with the same PAW files. A threshold shift is the vacuum step of a blank, which is the same stack with a layer of HfO₂, less this stack's. The blank's layer has as many cations as this one. What HSE06 adds to the blank is taken from a blank with eight. No cell was tested for whether bonds still join the silica to the hafnia.", "check_against_measurements": "At this dose the method failed its check. With La, Al and Y, mean shifts from the blank were 0.165 V off, where predicting no shift gives 0.166, though the three came out in the measured order. From the stack with no layer, which wasn't the check's zero, they were 0.05 V off. The measured values were interpolated or scaled from other doses, and the other elements and quantities are unchecked at this one. No measured shift was compared for Ca. No measured shift was compared for Nb.", "limits": "There is no silicon channel, gate metal or fixed charge, and the layer was put at the interface by hand. The potentials have no explicit long-range electrostatics. PET-MAD's energies favour large dipoles more than r²SCAN's do, so it probably exaggerates differences between layers. The slab's free faces can set its gap. The melt's height is fixed by an assumed volume for each oxide, which the added thickness mostly repeats.", "note": "This is one small glass. Its step scatters from glass to glass by 0.6 to 1.2 V, depending on the layer, so only the mean of many is a prediction. A state's shares are as the DFT code divides it among the atoms, and another division would give other shares.", "zero_of_the_shifts": "The blank only adds HfO₂ to HfO₂, which should shift nothing, yet its vacuum step lies 0.21 ± 0.05 V from that of the stack with no layer, for an unknown cause. So the zero of these shifts is unsure by about that much, and those from the blank were mostly more negative than the measured ones.", "threshold_shift_of_all_cells_V": {"mean": -0.224, "standard_error": 0.067, "cells": 128, "mean_from_the_stack_with_no_layer": -0.011}, "r2SCAN": {"vacuum_step_hafnia_less_silica_eV": -0.885, "slab_gap_eV": 3.277, "highest_filled_state_shares": {"O": 0.95, "Si": 0.03, "Hf": 0.02, "Ca": 0.01, "Nb": 0.0}, "lowest_empty_state_shares": {"O": 0.31, "Si": 0.01, "Hf": 0.12, "Ca": 0.0, "Nb": 0.56}, "threshold_shift_V": -0.338, "largest_force_left_eV_per_angstrom": 0.137, "dopants": {"Ca": {"effective_coordination_number": 6.14, "oxygen_bond_angstrom": 2.38, "share_of_its_oxygens_on_Si": 0.67, "share_of_its_oxygens_on_Hf": 0.75}, "Nb": {"effective_coordination_number": 4.06, "oxygen_bond_angstrom": 1.883, "share_of_its_oxygens_on_Si": 0.4, "share_of_its_oxygens_on_Hf": 0.6}}, "Si_O_Si_bridges": 41, "oxygens_on_one_Si": 15, "O_O_bonds": 0}, "structure_from_the_learned_potentials": {"cell_angstrom": [10.5, 10.5, 28.0], "elements": "O O Si O Si O Si O O O O Si O Si O O Si O O O O O O Si O O O O Si O O O Si Si Si O O Si O O Si O Si O O Si Si O O Si O Si Si O Si Si O O O O O O O O O O O Si O O Si Si Hf O O Hf O Hf Hf O O O O O O Hf O Hf O O O O O Hf Hf O Hf Hf O O Hf Hf O O Hf Hf Hf O O Hf O Hf O O O O O O Hf Hf O O O Hf O Hf O O O O O O O O O O O O Hf O O O Hf Hf O O Ca Nb O O Nb O O O Ca", "tags": "11100011000100101010111111001111011110100100110001010000101110011011010122222211221222221121222212211121121121211122221212121121112111112112112111111111111", "positions_angstrom": [[8.876, 2.789, 12.636], [5.928, 6.923, 12.066], [1.09, 5.999, 10.667], [10.055, 2.446, 9.06], [4.059, 4.326, 6.11], [10.076, 6.903, 7.902], [4.294, 8.246, 16.078], [8.39, 10.309, 12.851], [9.13, 8.247, 6.023], [6.52, 6.773, 7.865], [8.006, 0.011, 5.955], [5.349, 8.412, 11.639], [5.602, 4.932, 6.044], [1.937, 6.441, 5.802], [1.353, 7.377, 9.825], [5.473, 0.71, 6.693], [6.927, 6.142, 11.031], [7.048, 4.171, 8.097], [10.264, 3.575, 17.302], [9.766, 10.467, 7.808], [9.068, 0.46, 10.339], [5.634, 8.509, 10.029], [3.789, 8.385, 11.974], [3.194, 0.232, 15.446], [4.898, 2.931, 9.198], [10.409, 6.413, 11.721], [3.003, 5.303, 5.264], [2.064, 6.485, 7.427], [9.565, 10.496, 11.803], [6.448, 3.465, 13.199], [2.174, 3.03, 9.478], [0.44, 4.902, 9.664], [3.913, 1.186, 6.537], [0.101, 7.774, 12.526], [6.257, 3.778, 9.474], [4.561, 9.795, 15.613], [5.25, 7.042, 16.654], [9.46, 9.825, 6.318], [5.903, 5.211, 10.167], [7.665, 1.368, 8.15], [1.809, 9.397, 6.06], [7.742, 7.212, 10.057], [6.841, 5.403, 7.042], [6.835, 9.361, 8.069], [10.391, 9.109, 11.634], [0.651, 3.32, 9.903], [6.793, 7.977, 8.924], [0.389, 10.054, 5.534], [3.007, 0.001, 5.827], [7.056, 10.128, 13.75], [3.948, 2.685, 5.818], [3.43, 2.964, 8.508], [1.074, 7.456, 8.263], [0.328, 6.162, 5.497], [9.141, 1.09, 8.824], [9.542, 6.713, 6.375], [6.031, 9.484, 12.664], [3.537, 4.511, 7.591], [7.148, 2.987, 10.596], [7.944, 5.151, 11.788], [2.451, 5.624, 11.424], [3.166, 1.264, 7.982], [1.465, 8.93, 7.622], [0.661, 3.168, 11.511], [3.751, 7.536, 14.718], [2.218, 7.992, 5.298], [0.198, 0.941, 12.552], [7.593, 3.58, 12.071], [8.254, 5.712, 6.262], [2.747, 0.824, 16.933], [6.946, 0.243, 7.199], [10.472, 2.575, 12.851], [9.824, 8.792, 22.298], [2.82, 2.295, 20.73], [8.069, 4.699, 22.725], [8.073, 0.885, 21.21], [9.819, 2.297, 20.727], [4.571, 0.885, 21.213], [4.319, 5.0, 17.124], [7.873, 1.086, 19.083], [2.821, 7.543, 20.713], [1.072, 9.937, 22.73], [8.005, 6.981, 16.984], [8.075, 9.941, 22.731], [9.823, 5.016, 20.911], [6.323, 8.794, 22.302], [6.321, 10.27, 20.921], [1.074, 6.131, 21.193], [4.508, 6.499, 19.018], [10.056, 5.779, 15.992], [4.569, 9.941, 22.736], [5.966, 9.165, 17.881], [9.827, 7.543, 20.711], [2.823, 3.548, 22.311], [6.322, 3.552, 22.306], [8.07, 2.255, 22.682], [3.005, 2.179, 18.48], [9.821, 3.55, 22.309], [9.824, 10.27, 20.915], [4.965, 3.821, 15.573], [1.107, 4.323, 15.766], [3.162, 6.572, 13.049], [4.574, 2.253, 22.687], [4.664, 1.251, 19.081], [6.445, 7.321, 18.441], [1.072, 0.884, 21.209], [9.704, 2.133, 18.563], [0.886, 6.317, 19.09], [1.072, 7.495, 22.669], [9.787, 7.674, 18.561], [1.073, 4.693, 22.727], [8.492, 4.867, 17.258], [4.392, 3.714, 18.684], [6.391, 4.843, 17.689], [6.322, 5.017, 20.905], [8.075, 7.501, 22.664], [6.318, 2.296, 20.726], [2.824, 5.014, 20.913], [2.566, 7.317, 18.633], [8.073, 6.134, 21.191], [9.816, 7.865, 13.906], [4.574, 4.698, 22.727], [8.267, 6.233, 19.117], [2.822, 8.792, 22.301], [1.765, 9.84, 15.268], [7.466, 10.367, 17.52], [1.068, 2.25, 22.684], [6.522, 1.753, 16.944], [8.288, 8.941, 18.72], [1.071, 8.894, 18.812], [6.324, 7.546, 20.712], [2.1, 5.451, 14.36], [1.103, 1.292, 18.942], [7.43, 6.371, 14.352], [6.605, 1.034, 14.352], [10.272, 8.484, 16.693], [4.576, 7.5, 22.664], [8.21, 3.52, 18.768], [6.263, 2.809, 18.683], [2.822, 10.268, 20.917], [3.035, 8.536, 17.121], [2.546, 6.018, 17.043], [4.573, 6.132, 21.192], [0.929, 10.118, 17.225], [1.627, 7.863, 13.065], [2.592, 3.498, 16.918], [2.332, 10.109, 12.788], [6.431, 2.845, 15.047], [3.337, 1.058, 14.113], [7.497, 9.222, 15.09], [8.448, 7.45, 15.182], [9.62, 0.596, 17.203], [7.908, 3.728, 15.66], [0.501, 3.079, 14.267], [1.378, 7.476, 15.422]]}, "structure_after_r2SCAN": {"cell_angstrom": [10.5, 10.5, 28.0], "elements": "O O Si O Si O Si O O O O Si O Si O O Si O O O O O O Si O O O O Si O O O Si Si Si O O Si O O Si O Si O O Si Si O O Si O Si Si O Si Si O O O O O O O O O O O Si O O Si Si Hf O O Hf O Hf Hf O O O O O O Hf O Hf O O O O O Hf Hf O Hf Hf O O Hf Hf O O Hf Hf Hf O O Hf O Hf O O O O O O Hf Hf O O O Hf O Hf O O O O O O O O O O O O Hf O O O Hf Hf O O Ca Nb O O Nb O O O Ca", "tags": "11100011000100101010111111001111011110100100110001010000101110011011010122222211221222221121222212211121121121211122221212121121112111112112112111111111111", "positions_angstrom": [[8.736, 2.725, 12.6], [5.825, 6.886, 11.993], [1.071, 5.98, 10.625], [10.055, 2.446, 9.06], [4.059, 4.326, 6.11], [10.076, 6.903, 7.902], [4.092, 8.346, 16.11], [8.274, 10.271, 12.813], [9.13, 8.247, 6.023], [6.52, 6.773, 7.865], [8.006, 0.011, 5.955], [5.23, 8.35, 11.549], [5.602, 4.932, 6.044], [1.937, 6.441, 5.802], [1.354, 7.381, 9.818], [5.473, 0.71, 6.693], [6.861, 6.111, 11.008], [7.048, 4.171, 8.097], [9.808, 3.522, 17.174], [9.766, 10.467, 7.808], [8.955, 0.46, 10.307], [5.57, 8.471, 9.955], [3.669, 8.324, 11.855], [2.675, 0.233, 15.267], [4.887, 2.9, 9.155], [10.324, 6.372, 11.602], [3.003, 5.303, 5.264], [2.064, 6.485, 7.427], [9.437, 10.468, 11.76], [6.234, 3.386, 13.053], [2.175, 3.0, 9.504], [0.469, 4.894, 9.579], [3.913, 1.186, 6.537], [-0.048, 7.748, 12.397], [6.23, 3.76, 9.442], [4.057, 9.894, 15.461], [4.722, 6.778, 16.509], [9.46, 9.825, 6.318], [5.852, 5.186, 10.121], [7.665, 1.368, 8.15], [1.809, 9.397, 6.06], [7.707, 7.2, 10.073], [6.841, 5.403, 7.042], [6.835, 9.361, 8.069], [10.247, 9.085, 11.499], [0.642, 3.326, 9.895], [6.793, 7.977, 8.924], [0.389, 10.054, 5.534], [3.007, 0.001, 5.827], [6.912, 10.055, 13.661], [3.948, 2.685, 5.818], [3.411, 2.963, 8.504], [1.074, 7.456, 8.263], [0.328, 6.162, 5.497], [9.141, 1.09, 8.824], [9.542, 6.713, 6.375], [5.913, 9.428, 12.553], [3.537, 4.511, 7.591], [7.106, 2.944, 10.538], [7.848, 5.101, 11.778], [2.404, 5.594, 11.402], [3.166, 1.264, 7.982], [1.465, 8.93, 7.622], [0.557, 3.196, 11.498], [3.545, 7.64, 14.654], [2.218, 7.992, 5.298], [0.081, 0.918, 12.456], [7.473, 3.53, 12.028], [8.254, 5.712, 6.262], [2.189, 0.816, 16.75], [6.946, 0.243, 7.199], [10.338, 2.536, 12.79], [9.272, 8.644, 22.085], [2.268, 2.147, 20.516], [7.517, 4.551, 22.512], [7.521, 0.737, 20.997], [9.266, 2.149, 20.514], [4.019, 0.737, 21.0], [3.838, 4.9, 16.947], [7.348, 0.931, 18.842], [2.269, 7.394, 20.5], [0.52, 9.789, 22.517], [7.553, 6.848, 16.782], [7.523, 9.793, 22.518], [9.27, 4.867, 20.697], [5.771, 8.646, 22.089], [5.769, 10.121, 20.708], [0.522, 5.982, 20.98], [3.95, 6.347, 18.836], [9.591, 5.72, 15.771], [4.017, 9.792, 22.523], [5.409, 8.882, 17.224], [9.275, 7.395, 20.497], [2.271, 3.4, 22.098], [5.77, 3.403, 22.093], [7.518, 2.107, 22.469], [2.502, 2.09, 18.319], [9.268, 3.401, 22.096], [9.272, 10.121, 20.702], [4.547, 3.704, 15.404], [0.739, 4.36, 15.676], [3.008, 6.584, 13.065], [4.021, 2.105, 22.473], [4.127, 1.09, 18.861], [5.951, 7.075, 18.185], [0.52, 0.736, 20.996], [9.169, 2.022, 18.354], [0.312, 6.231, 18.859], [0.52, 7.346, 22.456], [9.256, 7.618, 18.388], [0.52, 4.545, 22.514], [8.037, 4.772, 17.119], [3.936, 3.577, 18.513], [5.914, 4.792, 17.557], [5.77, 4.868, 20.692], [7.523, 7.352, 22.451], [5.765, 2.148, 20.513], [2.272, 4.865, 20.7], [2.041, 7.226, 18.436], [7.521, 5.986, 20.978], [9.565, 7.804, 13.71], [4.021, 4.549, 22.514], [7.766, 6.104, 18.92], [2.27, 8.643, 22.088], [1.284, 9.797, 15.139], [6.998, 10.23, 17.169], [0.516, 2.102, 22.47], [6.042, 1.616, 16.743], [7.604, 8.794, 18.455], [0.542, 8.822, 18.629], [5.772, 7.398, 20.499], [1.806, 5.485, 14.276], [0.554, 1.171, 18.731], [7.154, 6.32, 14.171], [6.373, 0.947, 14.214], [9.823, 8.37, 16.512], [4.024, 7.352, 22.451], [7.69, 3.394, 18.582], [5.766, 2.653, 18.493], [2.27, 10.12, 20.704], [2.696, 8.486, 17.049], [1.995, 5.932, 16.859], [4.02, 5.984, 20.979], [0.428, 10.071, 17.051], [1.464, 7.881, 12.956], [2.146, 3.447, 16.786], [2.216, 10.065, 12.488], [6.027, 2.744, 14.875], [2.816, 1.069, 13.936], [7.29, 9.172, 15.022], [8.268, 7.27, 15.039], [9.078, 0.489, 16.967], [7.464, 3.626, 15.549], [0.287, 3.047, 14.224], [1.132, 7.518, 15.279]]}, "run_times": ["melt and quench of 2 cells with the learned potential PET-MAD, 64 runs (155 atoms): 2,238 to 5,243 s each on 4 vCPUs (AMD EPYC, Intel Xeon).", "r²SCAN relaxation, 128 runs (155 atoms): 98 to 640 s each on 16 vCPUs (AMD EPYC, Intel Xeon).", "HSE06 single point, 4 runs (155 atoms): 400 to 647 s each on 16 vCPUs (AMD EPYC)."]}